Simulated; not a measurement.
{"formula": "La2GaSi3", "space_group": "Pmm2", "property": "relaxed structure and formation energy", "method": {"name": "r²SCAN", "program": "dft", "known_error": "On alloys and other crystals with few anions or none in our tests, it missed measured formation enthalpies by 0.05 eV per atom and volumes by 1.5% on average. Its competing phases and elements may have used any of our builds. Put on one zero, their energies agreed within 0.13 meV per atom in nine of ten, but about one magnetic run in fifty ended in another state."}, "notes": ["A learned potential took the relaxation's first steps, and DFT finished it. No distortion of lower symmetry was looked for, except any that an order of spins or orbitals brings, so the crystal may be unstable against one.", "The hull is built from a list of measured and predicted phases of these elements, in the same method. Most of those were relaxed by a learned potential and then loosely by DFT, which in a few left the potential's cell as it was.", "The states at the Fermi level are averaged over about 0.1 eV.", "A label such as La1 counts that element's sites, in the structure's order.", "The formation energy is relative to double hcp La, α-Ga and diamond Si.", "Our list of phases has no other structure of this formula, so none was compared."], "structure": {"cell": {"a": 4.199, "b": 4.444, "c": 7.109}, "sites": [["La", "1a", 0, 0, 0], ["La", "1c", 0.5, 0, 0.4884], ["Ga", "1b", 0, 0.5, 0.6605], ["Si", "1b", 0, 0.5, 0.3211], ["Si", "1d", 0.5, 0.5, 0.1663], ["Si", "1d", 0.5, 0.5, 0.8332]], "relaxed_in": "r²SCAN", "before_relaxation": {"source": "a calculated one from the Alexandria database", "space_group": "Pmm2", "cell": {"a": 4.166, "b": 4.382, "c": 7.257}, "sites": [["La", "1a", 0, 0, 0], ["La", "1c", 0.5, 0, 0.4867], ["Ga", "1b", 0, 0.5, 0.66], ["Si", "1b", 0, 0.5, 0.3238], ["Si", "1d", 0.5, 0.5, 0.1626], ["Si", "1d", 0.5, 0.5, 0.8339]]}}, "values": {"formation_energy_eV_per_atom": -0.73, "energy_above_hull_meV_per_atom": 27, "cohesive_energy_eV_per_atom": 4.85, "band_gap_eV": 0.0, "states_at_fermi_level_per_eV_per_atom": 0.55, "unenhanced_sommerfeld_coefficient_mJ_per_K2_per_mol_of_atoms": 1.29, "density_g_per_cm3": 5.41, "volume_Å3_per_atom": 22.11, "magnetic_order": "none", "dimensions_of_bonding": 3, "is_polar": true, "nearest_neighbours_Å": {"Si–Si": 2.37, "Ga–Si": 2.41, "La–Si": 3.19}, "neighbours": {"La1": "10 Si (2 at 3.19 and 8 at 3.28 Å) and 2 Ga at 3.28 Å", "La2": "8 Si (2 at 3.19, 4 at 3.28 and 2 at 3.31 Å) and 4 Ga at 3.29 Å", "Ga": "3 Si (1 at 2.41 and 2 at 2.43 Å) and 6 La (2 at 3.28 and 4 at 3.29 Å)", "Si1": "2 Si at 2.37 Å, 1 Ga at 2.41 Å and 6 La (2 at 3.19 and 4 at 3.28 Å)", "Si2": "3 Si at 2.37 Å and 6 La (2 at 3.19 and 4 at 3.28 Å)", "Si3": "1 Si at 2.37 Å, 2 Ga at 2.43 Å and 6 La (4 at 3.28 and 2 at 3.31 Å)"}, "lowest_mixture_of_other_formulas": [{"formula": "LaSi2", "space_group": "I4_1/amd", "share_of_atoms": 0.5, "formation_energy_eV_per_atom": -0.705, "structure_is_from": "the Materials Project"}, {"formula": "LaGaSi", "space_group": "I4_1md", "share_of_atoms": 0.5, "formation_energy_eV_per_atom": -0.81, "structure_is_from": "the Materials Project"}], "energy_above_that_mixture_meV_per_atom": 27}, "notes_on_the_results": {"notes": ["The relaxed crystal is itself among the listed phases, one from Alexandria.", "No lower state came from starting with parallel or opposed spins."]}, "run_times": {"relaxation_and_ground_state": ["The learned potential PET-MAD, first guess at the structure, which DFT may not use (6 atoms): 17 s on 4 vCPUs (AMD EPYC).", "r²SCAN single point, 12 runs: from 7 s (6 atoms, 294 k-points, light settings) to 22 s (12 atoms, 140 k-points, spin-polarised, light settings) on 4 vCPUs (AMD EPYC), summing to 2.6 min.", "r²SCAN single point (12 atoms, 147 k-points, spin-polarised, light settings): 9 s on 16 vCPUs (AMD EPYC).", "r²SCAN relaxation (6 atoms, 280 k-points, 6 steps): 21 s on 4 vCPUs (AMD EPYC).", "r²SCAN relaxation (6 atoms, 640 k-points, 4 steps): 12 s on 16 vCPUs (AMD EPYC).", "r²SCAN single point with band energies (6 atoms, 336 k-points, bands at 294 k-points): 9 s on 16 vCPUs (AMD EPYC).", "Together these used 21 vCPU-minutes."]}}